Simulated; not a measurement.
{"material": "HfO2 with Ca on 3.12% of the cation sites and compensating vacancies on 1.56% of the O sites, as a (001) film at +3% biaxial strain", "series": ["Fluorite oxides with 1 Ca on cation sites and 1 anion vacancy, in a cell of 32 formula units, as a (001) film at +3% strain: the host changes", "HfO2 with 1 X on cation sites and 1 anion vacancy, in a cell of 32 formula units, as a (001) film at +3% strain: the element X changes", "HfO2 with 1 Ca on cation sites and 1 anion vacancy, in a cell of 32 formula units, as a (001) film: the strain changes"], "method": "Plane-wave PAW DFT in our DFT code, with static nuclei, in a neutral periodic cell of 32 formula units, Hf31CaO63. Structures were searched with the learned potential PET-MAD, which also proposed the steps, and relaxed on r²SCAN+rVV10's forces at the k-point (¼, ¼, ¼). Values in r²SCAN, PBEsol and LDA are each relaxed again in that functional, on its own lattice, and HSE06's are single points on the r²SCAN+rVV10 structures. Energies, gaps and charges are taken on four k-points that include Γ, after a search for lower electronic states, which also tries spin in the main method, and in the others if the gap is narrow. A gap is between the last filled and the first empty level there, a defect's included. The smooth cutoff is centred at 570 eV, or 510 eV in HSE06. The film is a bulk cell with no surfaces, whose plane is held at this strain from the same composition's stress-free polar phase (positive is tensile). It can stretch and shear out of that plane. The polar phase's long axis is a, its polar and spacer layers alternate along b, and its polar axis is c. Space groups are those of the pure oxides. The starting state was tested for a plateau by relaxing its atoms further, towards 0.001 eV/Å, and then its cell if they moved, and any fall of over 0.5 meV per formula unit was kept. The reversed states and any minimum on a route weren't tested so. The cations are in one fixed quasi-random arrangement. Coordinations are Hoppe's effective ones, with their weighted bond lengths. The dopants' and vacancies' sites aren't searched again in the reversed state, so it can differ in energy. Uniform reversal is a climbing elastic band on which the rows of anions along c are held in step, as is the ions' net shift along a and b. The atoms are otherwise free. A barrier is its top over the starting state. That top wasn't tested for a second unstable direction, so a lower way may lie beside it. The polarisation is half the charge that a reversal moves along c, by Berry phases. Those phases, and the images' and the reversed state's energies, are at (¼, ¼, ¼). The steepest slope is the field along c at which the band's own path would run downhill throughout. Nothing is relaxed in a field, so it only estimates the intrinsic coercive field. Real films switch by nuclei and moving walls, at lower fields.", "known_errors": ["The checks against measurements give mean differences, for r²SCAN+rVV10 unless another method is named. Our marks were set beforehand. A value's is in brackets, and changes between compositions or stresses have to be within 50% of their size, with 80% going the right way.", "The polarisation by the tetragonal route, against spontaneous ones inferred from Y-doped HfO2 films: 12% off on 3 values (mark 20%). This met our marks.", "That polarisation, against √3 times the remanent one of (111) HfO2 films with Ce, Y or Zr: 2.1 times as large on 5 values (mark 20%); the changes are 46% off; 2 of 2 go the right way. This missed our marks. A remanent value counts only the part of a film that is polar and switches.", "The steepest slope of a uniform reversal's energy against its polarisation, on the route where it's least, against the coercive fields along c of (111) HfO2 films with Ce, Y or Zr: 7.7 times as large on 5 values (mark 50%). This missed our marks. Films switch by nuclei and moving walls.", "Barriers have no measured values. Other dopants weren't checked, nor the effects of vacancies or strain.", "VASP's r²SCAN+rVV10 differs by 4% on 22 barriers (of 74 meV per formula unit on average).", "In undoped crystals, on 24 barriers (of 106 meV per formula unit on average), the differences from the RPA are 5% for r²SCAN+rVV10, 7% for r²SCAN, 5% for PBEsol, 9% for LDA and 12% for HSE06.", "The free path is searched twice, the second time harder, and the lower sound one is kept. ", "Our DFT code warns that the Berry phases' mesh is coarse, but 2×2×4 k-points changed 15 polarisations by 0.3% at most.", "Another quasi-random arrangement of the dopants changed 48 uniform barriers by 11% on average, and 37 meV per formula unit at most."], "doubts": ["Some of these results are doubtful; see the notes after them."], "starting_state": {"r²SCAN+rVV10": {"a_b_c_A": [5.392, 5.172, 4.983], "angles_deg": [90.0, 89.7, 90.0], "volume_per_cation_site_A3": 34.74, "by_element": {"Ca": {"coordination": 5.9, "bond_A": 2.33, "bader_charge_e": 1.59}, "Hf": {"coordination": 6.4, "bond_A": 2.139, "bader_charge_e": 2.73}, "O": {"coordination": 3.3, "bond_A": 2.143, "bader_charge_e": -1.37}}, "mean_anion_shifts_from_fluorite_A": {"tetragonal_along_a": 0.386, "polar_along_c": 0.235, "antipolar_along_c": 0.26}, "mean_stress_in_the_plane_GPa": 11.3}, "gap_eV": {"r²SCAN+rVV10": 3.97, "HSE06": 5.14}}, "uniform_reversal": {"by the tetragonal structure": {"motion": "The threefold oxygens go back through their fluorite sites, and the same layers end polar.", "barrier_meV_per_formula_unit": null, "polarisation_uC_per_cm2": {"r²SCAN+rVV10": 37.6, "PBEsol": 38.0, "LDA": 42.9}, "reversed_state's_energy_meV_per_formula_unit": {"r²SCAN+rVV10": 10.9, "PBEsol": 9.5, "LDA": 10.3}, "no_field": "The r²SCAN+rVV10 band left this route.", "r²SCAN+rVV10": {"tetragonal_minimum": "none, so the band may pass by other structures", "note": "A structure on the way lies below both polar states, so they're only metastable against it.", "anions'_mean_travel_against_the_cations_A": 0.457, "effective_charge_of_an_anion_over_that_travel_e": -1.81, "images": {"charge_switched_uC_per_cm2": [0.0, 5.3, 10.1, 15.6, 21.5, 27.5, 32.8, 36.4, 38.6, 39.8, 39.3, 37.9, 37.7, 38.6, 39.9, 40.9, 41.8, 42.7, 43.0, 41.0, 40.5, 44.9, 54.1, 60.2, 66.1, 71.2, 75.2], "energy_meV_per_formula_unit": [0.0, 2.6, -0.5, -9.9, -21.7, -38.1, -56.9, -74.5, -86.4, -85.1, -70.6, -39.3, -2.8, 25.4, 39.3, 42.2, 40.3, 27.5, -6.5, -44.5, -60.5, -36.0, -4.6, 6.9, 11.4, 11.7, 10.9], "largest_force_left_eV_per_A": 0.07}}, "top": {"r²SCAN+rVV10": {"a_b_c_A": [5.392, 5.172, 5.032], "angles_deg": [90.9, 85.0, 90.0], "volume_per_cation_site_A3": 34.94, "by_element": {"Ca": {"coordination": 6.5, "bond_A": 2.341, "bader_charge_e": 1.59}, "Hf": {"coordination": 5.9, "bond_A": 2.109, "bader_charge_e": 2.72}, "O": {"coordination": 3.0, "bond_A": 2.115, "bader_charge_e": -1.37}}, "mean_anion_shifts_from_fluorite_A": {"tetragonal_along_a": 0.368, "polar_along_c": -0.014, "antipolar_along_c": -0.002}, "mean_stress_in_the_plane_GPa": 6.6}, "gap_eV": {"r²SCAN+rVV10": 4.44, "HSE06": 5.63}}}, "with the layers changing roles": {"motion": "The spacer layers turn polar as the polar ones turn into spacers. Halfway is the Pbcn structure, or the tetragonal one where the antipolar shift vanishes.", "barrier_meV_per_formula_unit": {"r²SCAN+rVV10": 6.5}, "HSE06_along_the_band": {"about": "The r²SCAN+rVV10 top is image 11, where the start is 0. HSE06 was run on each inner image whose r²SCAN+rVV10 energy over the start is positive and exceeds 80% of HSE06's at that top, and its highest counts as its top. Its own path wasn't relaxed.", "energy_by_image_meV_per_formula_unit": {"2": -0.9, "11": 3.2, "the band's end": 5.6}}, "polarisation_uC_per_cm2": {"r²SCAN+rVV10": 37.8, "LDA": 43.2}, "steepest_slope_as_a_field_there_and_back_MV_per_cm": {"r²SCAN+rVV10": [29.4, 32.7]}, "reversed_state's_energy_meV_per_formula_unit": {"r²SCAN+rVV10": 6.2, "LDA": 9.3}, "no_field": "In LDA the band takes another way, or is too irregular for one.", "antipolar_shift_near_halfway_A": {"r²SCAN+rVV10": 0.29, "LDA": 0.28}, "r²SCAN+rVV10": {"note": "A structure on the way lies below both polar states, so they're only metastable against it.", "anions'_mean_travel_against_the_cations_A": 0.458, "effective_charge_of_an_anion_over_that_travel_e": -1.82, "images": {"charge_switched_uC_per_cm2": [0.0, 3.1, 5.9, 13.3, 20.8, 27.9, 35.1, 38.9, 44.9, 52.7, 62.7, 72.3, 75.5], "energy_meV_per_formula_unit": [0.0, 1.7, 2.9, -6.4, -19.7, -38.2, -67.2, -92.8, -68.5, -26.1, -1.3, 6.4, 6.2], "largest_force_left_eV_per_A": 0.08}}, "top": {"r²SCAN+rVV10": {"a_b_c_A": [5.392, 5.172, 4.998], "angles_deg": [90.3, 88.2, 90.0], "volume_per_cation_site_A3": 34.83, "by_element": {"Ca": {"coordination": 5.8, "bond_A": 2.314, "bader_charge_e": 1.59}, "Hf": {"coordination": 6.2, "bond_A": 2.128, "bader_charge_e": 2.73}, "O": {"coordination": 3.2, "bond_A": 2.134, "bader_charge_e": -1.37}}, "mean_anion_shifts_from_fluorite_A": {"tetragonal_along_a": 0.402, "polar_along_c": -0.205, "antipolar_along_c": 0.274}, "mean_stress_in_the_plane_GPa": 9.3}, "gap_eV": {"r²SCAN+rVV10": 4.11, "HSE06": 5.28}}}, "across the cation planes": {"motion": "The threefold oxygens go on through a plane of cations, by the Pbcm structure. That moves charge the opposite way to the other two routes.", "barrier_meV_per_formula_unit": {"r²SCAN+rVV10": 170.7, "PBEsol": 170.6, "LDA": 154.2, "HSE06": 209.4}, "polarisation_uC_per_cm2": {"r²SCAN+rVV10": 72.1, "PBEsol": 71.9, "LDA": 68.8}, "steepest_slope_as_a_field_there_and_back_MV_per_cm": {"r²SCAN+rVV10": [17.1, 17.0], "PBEsol": [17.2, 17.0], "LDA": [16.7, 16.7]}, "reversed_state's_energy_meV_per_formula_unit": {"r²SCAN+rVV10": 0.0, "PBEsol": 0.0, "LDA": -0.1}, "r²SCAN+rVV10": {"anions'_mean_travel_against_the_cations_A": 0.757, "effective_charge_of_an_anion_over_that_travel_e": -2.1, "images": {"charge_switched_uC_per_cm2": [0.0, 8.7, 19.6, 34.2, 52.2, 72.1, 92.0, 110.1, 124.7, 135.6, 144.2], "energy_meV_per_formula_unit": [0.0, 9.5, 42.7, 96.2, 147.9, 170.4, 147.8, 95.9, 42.6, 9.5, 0.0], "largest_force_left_eV_per_A": 0.04}}, "top": {"r²SCAN+rVV10": {"a_b_c_A": [5.392, 5.172, 4.796], "volume_per_cation_site_A3": 33.44, "by_element": {"Ca": {"coordination": 5.7, "bond_A": 2.326, "bader_charge_e": 1.59}, "Hf": {"coordination": 6.4, "bond_A": 2.153, "bader_charge_e": 2.72}, "O": {"coordination": 3.2, "bond_A": 2.147, "bader_charge_e": -1.36}}, "mean_anion_shifts_from_fluorite_A": {"tetragonal_along_a": 0.357, "polar_along_c": 0.59, "antipolar_along_c": 0.59}, "mean_stress_in_the_plane_GPa": 13.3}, "gap_eV": {"r²SCAN+rVV10": 3.34, "HSE06": 4.48}}}}, "easiest_uniform_route": {"r²SCAN+rVV10": "with the layers changing roles"}, "lowest_free_path_found": {"no_result": "The potential's path had no summit for DFT to refine."}, "changes": {"from": "HfO2 with Ca on 3.12% of the cation sites and compensating vacancies on 1.56% of the O sites, as a (001) film at 0% biaxial strain", "the barrier to uniform reversal with the layers changing roles, in meV per formula unit": {"r²SCAN+rVV10": -65.4, "note": "The other case's record lists a doubt on this."}, "the barrier to uniform reversal across the cation planes, in meV per formula unit": {"r²SCAN+rVV10": 2.8, "PBEsol": 1.1, "LDA": -13.0, "HSE06": 12.7, "methods_agree_on_the_sign": "no among these, but the polar phase isn't kept in r²SCAN"}, "the polarisation that reverses by the tetragonal structure, in μC/cm²": {"r²SCAN+rVV10": -11.9, "PBEsol": -12.0, "LDA": -9.2, "methods_agree_on_the_sign": "yes among these, but the polar phase isn't kept in r²SCAN"}, "the polarisation that reverses across the cation planes, in μC/cm²": {"r²SCAN+rVV10": 5.6, "PBEsol": 5.6, "LDA": 2.7, "methods_agree_on_the_sign": "yes among these, but the polar phase isn't kept in r²SCAN"}}, "r²SCAN+rVV10_structure_at_the_top_with_the_layers_changing_roles": {"cell_A": [[10.785, 0.0, 0.0], [0.0, 10.344, 0.0], [0.312, -0.06, 9.991]], "fractional_positions": {"Ca": "0.0166 0.9943 0.0295", "Hf": "0.0161 0.9992 0.5330; 0.9799 0.2475 0.2706; 0.9817 0.2615 0.7829; 0.0116 0.4909 0.0392; 0.0207 0.4865 0.5241; 0.9848 0.7620 0.2808; 0.0067 0.7293 0.7518; 0.2318 0.9930 0.2767; 0.2252 0.0042 0.7728; 0.2635 0.2560 0.0343; 0.2724 0.2615 0.5254; 0.2344 0.5055 0.2687; 0.2317 0.4888 0.7871; 0.2663 0.7631 0.0290; 0.2626 0.7654 0.5320; 0.5243 0.9904 0.0291; 0.5124 0.9911 0.5346; 0.4844 0.2441 0.2714; 0.4815 0.2578 0.7799; 0.5113 0.4897 0.0354; 0.5179 0.4885 0.5299; 0.4796 0.7557 0.2811; 0.4791 0.7429 0.7694; 0.7316 0.9944 0.2819; 0.7320 0.0128 0.7684; 0.7623 0.2644 0.0375; 0.7693 0.2644 0.5310; 0.7328 0.5048 0.2818; 0.7356 0.5008 0.7856; 0.7620 0.7503 0.0394; 0.7641 0.7640 0.5395", "O": "0.1811 0.1028 0.1154; 0.0643 0.0955 0.3560; 0.1827 0.0965 0.5934; 0.0658 0.0977 0.8337; 0.1072 0.3645 0.1649; 0.1628 0.3823 0.4142; 0.1105 0.3620 0.6582; 0.1374 0.3550 0.9119; 0.1777 0.5936 0.0980; 0.0658 0.5993 0.3544; 0.1615 0.6156 0.6292; 0.0667 0.5837 0.8627; 0.1218 0.8470 0.1612; 0.1390 0.8650 0.4086; 0.1114 0.8668 0.6513; 0.1509 0.8571 0.8966; 0.4304 0.1544 0.0979; 0.3177 0.1551 0.3524; 0.4291 0.1565 0.6090; 0.3161 0.1559 0.8570; 0.3587 0.3875 0.1587; 0.4116 0.3750 0.4098; 0.3592 0.3950 0.6560; 0.3890 0.3917 0.9068; 0.4214 0.6491 0.1158; 0.3130 0.6580 0.3608; 0.4218 0.6525 0.5998; 0.3189 0.6493 0.8556; 0.3629 0.8943 0.1564; 0.3900 0.8890 0.4100; 0.3588 0.8906 0.6605; 0.4167 0.8706 0.9130; 0.6744 0.1016 0.1160; 0.5638 0.0899 0.3573; 0.6759 0.0992 0.5965; 0.5659 0.0983 0.8530; 0.6074 0.3626 0.1612; 0.6576 0.3754 0.4140; 0.6109 0.3629 0.6610; 0.6395 0.3684 0.9096; 0.6725 0.5947 0.1095; 0.5644 0.5979 0.3588; 0.6743 0.6042 0.6169; 0.5740 0.6051 0.8679; 0.6073 0.8554 0.1590; 0.6414 0.8629 0.4142; 0.6093 0.8649 0.6670; 0.6887 0.8933 0.9232; 0.9191 0.1719 0.1039; 0.8142 0.1547 0.3576; 0.9241 0.1576 0.6102; 0.8162 0.1610 0.8602; 0.8558 0.4000 0.1621; 0.9057 0.3789 0.4108; 0.8599 0.3971 0.6592; 0.8862 0.3962 0.9111; 0.9261 0.6557 0.1106; 0.8138 0.6611 0.3615; 0.9253 0.6513 0.5952; 0.8299 0.6693 0.8578; 0.8541 0.8844 0.1576; 0.8901 0.8919 0.4177; 0.8672 0.8871 0.6838"}}, "notes_on_the_results": {"doubts": ["In r²SCAN, the polar phase relaxed to a structure nearer to the monoclinic phase. It ended 0.09 Å rms from the pure monoclinic phase, with 0 atoms over 0.7 Å from its sites, and 9% of the way to the tetragonal phase.", "In r²SCAN+rVV10 the band by the tetragonal structure falls into another phase, and has its top between two forms of that, so its top (42.2 meV per formula unit) isn't counted as this route's barrier, and nor are the other methods'.", "In PBEsol, the reversed state of the route with the layers changing roles relaxed to a structure nearer to the monoclinic phase. It ended 0.08 Å rms from the pure monoclinic phase, with 0 atoms over 0.7 Å from its sites, and 7% of the way to the tetragonal phase.", "In r²SCAN+rVV10 the band with the layers changing roles passes through a structure 93 meV per formula unit below both polar states. The barrier that is given counts from the start, and the climb out of that structure is larger.", "On the route with the layers changing roles none of HSE06's inner points lies above the end, so it's given no barrier.", "In LDA the band with the layers changing roles settled on another way than in r²SCAN+rVV10, so its top (12.0 meV per formula unit) isn't counted as this route's barrier."]}, "run_times": ["tighter r²SCAN+rVV10 relaxations of the phases in our DFT code, 5 runs (95 atoms): 96 to 265 s each on 8 vCPUs (Intel Xeon).", "one route's r²SCAN+rVV10 relaxations and elastic bands in our DFT code, with starts and steps from PET-MAD, 3 runs (95 atoms): 795 to 3,410 s each on 8 vCPUs (AMD EPYC, Intel Xeon).", "a search for paths with PET-MAD, and its r²SCAN+rVV10 saddles in our DFT code, 2 runs (95 atoms): 832 to 1,648 s each on 16 vCPUs (AMD EPYC, Intel Xeon).", "r²SCAN+rVV10 single points in our DFT code, with a search for lower electronic states and Bader charges (95 atoms): 3,066 s on 8 vCPUs (Intel Xeon).", "the phases, bands and saddle relaxed again in r²SCAN, in our DFT code, with steps from PET-MAD (95 atoms): 326 s on 8 vCPUs (AMD EPYC).", "tighter r²SCAN relaxations of the phases in our DFT code (95 atoms): 467 s on 8 vCPUs (Intel Xeon).", "r²SCAN single points in our DFT code, with a search for lower electronic states (95 atoms): 301 s on 8 vCPUs (Intel Xeon).", "the phases, bands and saddle relaxed again in PBEsol, in our DFT code, with steps from PET-MAD (95 atoms): 1,510 s on 8 vCPUs (AMD EPYC).", "tighter PBEsol relaxations of the phases in our DFT code (95 atoms): 195 s on 8 vCPUs (Intel Xeon).", "PBEsol single points in our DFT code, with a search for lower electronic states (95 atoms): 300 s on 8 vCPUs (Intel Xeon).", "the phases, bands and saddle relaxed again in LDA, in our DFT code, with steps from PET-MAD (95 atoms): 3,030 s on 8 vCPUs (AMD EPYC).", "tighter LDA relaxations of the phases in our DFT code (95 atoms): 142 s on 8 vCPUs (AMD EPYC).", "LDA single points in our DFT code, with a search for lower electronic states (95 atoms): 205 s on 8 vCPUs (Intel Xeon).", "HSE06 single points in our DFT code, with a search for lower electronic states (95 atoms): 3,363 s on 16 vCPUs (Intel Xeon).", "r²SCAN+rVV10 single points in our DFT code, with a search for lower electronic states and Berry phases (95 atoms): 4,732 s on 8 vCPUs (Intel Xeon).", "PBEsol single points in our DFT code, with a search for lower electronic states and Berry phases (95 atoms): 1,178 s on 8 vCPUs (Intel Xeon).", "LDA single points in our DFT code, with a search for lower electronic states and Berry phases (95 atoms): 1,376 s on 8 vCPUs (Intel Xeon).", "HSE06 single points in our DFT code, with a search for lower electronic states, 2 runs (95 atoms): 18 to 22 s each on one H100."]}